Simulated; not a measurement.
{"formula": "Ag2Si2O5", "space_group": "Pbcn", "property": "relaxed structure and formation energy", "method": {"name": "r²SCAN", "program": "dft", "known_error": "On oxides and halides in our tests, it missed measured formation enthalpies by 0.07 eV per atom and volumes by 1% on average. Its competing phases and elements may have used any of our builds. Put on one zero, their energies agreed within 0.13 meV per atom in nine of ten, but about one magnetic run in fifty ended in another state."}, "notes": ["The hull is built from a list of measured and predicted phases of these elements, in the same method. Most of those were relaxed by a learned potential and then loosely by DFT, which in a few left the potential's cell as it was.", "In our tests the cohesive energies of 22 transition metals missed by 0.4 eV per atom on average, and a compound carries its elements' errors in proportion.", "A label such as O1 counts that element's sites, in the structure's order.", "The formation energy is relative to fcc Ag, diamond Si and O₂ molecules.", "Our list of phases has no other structure of this formula, so none was compared.", "The relaxed crystal is itself among the listed phases, one from the Materials Project.", "r²SCAN puts Cu's and Ag's filled d levels too high, so such a compound's gap is typically 0.8 to 1.5 eV too narrow, and can close."], "caution": "Some of these results are doubtful; see the notes after them.", "structure": {"cell": {"a": 6.337, "b": 4.922, "c": 16.201}, "sites": [["Ag", "8d", 0.1163, 0.2285, 0.0384], ["Si", "8d", 0.1076, 0.2352, 0.8381], ["O", "4c", 0, 0.7037, 0.25], ["O", "8d", 0.0453, 0.3041, 0.586], ["O", "8d", 0.1751, 0.0855, 0.3434]], "relaxed_in": "r²SCAN", "before_relaxation": {"source": "a calculated one from the Materials Cloud three-dimensional crystals database, as copied in the data set Massive Atomic Diversity", "space_group": "Pbcn", "cell": {"a": 6.048, "b": 4.951, "c": 16.549}, "sites": [["Ag", "8d", 0.1132, 0.2401, 0.027], ["Si", "8d", 0.1029, 0.2229, 0.8384], ["O", "4c", 0, 0.7164, 0.25], ["O", "8d", 0.0641, 0.3018, 0.5892], ["O", "8d", 0.168, 0.0987, 0.3458]]}}, "values": {"formation_energy_eV_per_atom": -2.028, "energy_above_hull_meV_per_atom": 40, "cohesive_energy_eV_per_atom": 5.28, "band_gap_eV": 1.68, "gap_is_direct": false, "least_direct_gap_eV": 1.97, "density_g_per_cm3": 4.63, "volume_Å3_per_atom": 14.04, "magnetic_order": "none", "dimensions_of_bonding": 3, "is_polar": false, "nearest_neighbours_Å": {"Si–O": 1.6, "Ag–O": 2.28}, "neighbours": {"Ag": "5 O at 2.28 to 2.77 Å and 3 Ag (1 at 2.96 and 2 at 2.99 Å)", "Si": "4 O (1 at 1.60, 1 at 1.61 and 2 at 1.64 Å) [SiO₄ tetrahedron]", "O1": "2 Si at 1.61 Å (158° apart)", "O2": "1 Si at 1.60 Å and 4 Ag (3 at 2.28 to 2.47 and 1 at 2.77 Å)", "O3": "2 Si at 1.64 Å (137° apart) and 1 Ag at 2.75 Å"}, "shortest_distances_of_other_pairs_Å": {"Si–Si": 3.05, "Ag–Si": 3.25}, "lowest_mixture_of_other_formulas": [{"formula": "SiO2", "space_group": "P3_221", "share_of_atoms": 0.5, "formation_energy_eV_per_atom": -3.021, "structure_is_from": "the Materials Project"}, {"formula": "Ag4SiO4", "space_group": "P4_2/n", "share_of_atoms": 0.5, "formation_energy_eV_per_atom": -1.114, "structure_is_from": "the Materials Project"}], "energy_above_that_mixture_meV_per_atom": 40}, "notes_on_the_results": {"notes": ["A learned potential took the relaxation's first steps, and DFT finished it. Its relaxation looked for no distortion of lower symmetry, except any that an order of spins or orbitals brings. A separate calculation of its harmonic phonons, in the same method, gave an imaginary mode. That may mean that the crystal would distort at 0 K. These values are for the structure as given.", "Through its 5 O, Ag shares edges with 4 Ag and 1 Si, and corners with 4 Ag (Ag–O–Ag 96 to 140°) and 4 Si. Through its 4 O, Si shares an edge with 1 Ag, and corners with 4 Ag and 3 Si (Si–O–Si 137 to 158°).", "No moments survive from a start with parallel spins.", "The band gap is indirect, from a point near k = (0, 0.47, 0) to Γ. The least direct gap lies at Γ. Here k is in the reciprocal axes of the conventional cell."]}, "run_times": {"relaxation_and_ground_state": ["The learned potential PET-MAD, first guess at the structure, which DFT may not use (36 atoms): 16 s on 4 vCPUs (Intel Xeon).", "r²SCAN single point (36 atoms, 18 k-points, spin-polarised): 51 s on 4 vCPUs (Intel Xeon).", "r²SCAN single point (36 atoms, 80 k-points): 16 s on 16 vCPUs (AMD EPYC).", "r²SCAN relaxation (36 atoms, 18 k-points, 7 steps): 14 s on 16 vCPUs (AMD EPYC).", "r²SCAN single point with band energies, 3 runs (36 atoms, 24 k-points): from 6 s (bands at 7 k-points) to 12 s (bands at 15 k-points) on 16 vCPUs (AMD EPYC), summing to 30 s.", "Together these used 20 vCPU-minutes."]}}